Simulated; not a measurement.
{"formula": "ZnNiCoF6", "space_group": "P-31c", "property": "effective masses", "method": {"name": "r²SCAN+U without spin–orbit coupling or phonons, as the bare bands' conductivity masses, averaged over each edge's carriers at 300 K", "program": "The DFT code and BoltzTraP2 26.3.1"}, "notes": ["A carrier's mass is the harmonic mean over directions.", "The distance to the next band is the least at one k-point, among the states within 0.1 eV of the edge.", "A density-of-states mass is that of one band with both spins which would hold as many carriers.", "The moments are held in their order, which a real crystal may have lost at 300 K. Another order, even of nearly the same energy, can halve or double a heavy mass.", "These masses can depend strongly on the U, and with the same U two codes differed by a quarter in one of our tests. Real carriers in such a crystal may hop as small polarons, which are left out.", "The remaining notes are on the crystal's structure and ground state.", "In our tests on five chlorides and bromides, the gap in r²SCAN with a U was up to 1.5 eV too narrow. We have tested no fluoride, whose gap may be several eV too narrow.", "r²SCAN+U can choose the wrong magnetic order, or give one to a crystal that really has none."], "caution": "Some of these results are doubtful; see the notes after them.", "structure": {"cell": {"a": 5.154, "c": 8.751}, "sites": [["Zn", "2c", "1/3", "2/3", 0.25], ["Ni", "2b", 0, 0, 0], ["Co", "2d", "2/3", "1/3", 0.25], ["F", "12i", -0.0026, 0.3284, 0.6273]], "relaxed_in": "r²SCAN+U (U = 2.4 eV on Ni and 2.3 eV on Co)", "starting_structure": "a calculated one from the Alexandria database"}, "values": {"electron_mass_mₑ": 9.6, "electron_masses_by_direction_mₑ": {"in the ab plane": 9.1, "along c": 11}, "electron_density_of_states_mass_mₑ": 2.9, "effective_density_of_conduction_states_at_300_K_per_cm3": 1.3e+20, "conduction_bottom_at": "Γ", "distance_to_the_next_conduction_band_of_its_spin_eV": 0.0, "distance_to_the_conduction_bottom_of_the_other_spin_eV": 0.01, "hole_mass_mₑ": 18, "hole_masses_by_direction_mₑ": {"in the ab plane": 17, "along c": 21}, "hole_density_of_states_mass_mₑ": 14, "effective_density_of_valence_states_at_300_K_per_cm3": 1.3e+21, "valence_top_at": "Γ", "distance_to_the_next_valence_band_of_its_spin_eV": 0.0, "distance_to_the_valence_top_of_the_other_spin_eV": 0.72}, "ground_state": {"method": "r²SCAN+U", "program": "dft", "energy_above_hull_meV_per_atom": 36, "magnetic_order": "ferrimagnetic"}, "notes_on_the_results": {"notes": ["Two bands of one spin meet at the valence top.", "A check of the slopes at some points suggests that the interpolation makes the holes about 11% too heavy."], "on_the_method": {"known_error": "We have no test on magnets or on bands as narrow as its electrons' and holes', whose masses depend strongly on the functional and the U, and whose real carriers often hop as small polarons."}}, "run_times": {"this_property": ["r²SCAN+U single point with band energies, 5 runs (18 atoms, 245 k-points, spin-polarised): from 15 s (bands at 40 k-points) to 46 s (bands at 320 k-points) on 16 vCPUs (AMD EPYC), summing to 2.3 min.", "BoltzTraP2, band interpolation and Boltzmann transport (18 atoms, 12 bands, 128 irreducible k-points): 7 s on 4 vCPUs (AMD EPYC).", "Together these used 37 vCPU-minutes."]}}